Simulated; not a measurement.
{"formula": "KMgH2F", "space_group": "P4/mmm", "property": "relaxed structure and formation energy", "method": {"name": "r²SCAN", "program": "dft", "known_error": "On compounds other than oxides and halides in our tests, it missed measured formation enthalpies by 0.06 eV per atom and volumes by 1.6% on average. Its competing phases and elements may have used any of our builds. Put on one zero, their energies agreed within 0.13 meV per atom in nine of ten, but about one magnetic run in fifty ended in another state."}, "notes": ["A learned potential took the relaxation's first steps, and DFT finished it. No distortion of lower symmetry was looked for, except any that an order of spins or orbitals brings, so the crystal may be unstable against one.", "The hull is built from a list of measured and predicted phases of these elements, in the same method. Most of those were relaxed by a learned potential and then loosely by DFT, which in a few left the potential's cell as it was.", "The formation energy leaves out zero-point energy, which matters with so much hydrogen.", "The formation energy is relative to bcc K, hcp Mg, H₂ molecules and F₂ molecules.", "Our list of phases has no other structure of this formula, so none was compared.", "The gap in r²SCAN is typically 20 to 30% too narrow, by our tests."], "values": {"formation_energy_eV_per_atom": -1.413, "energy_above_hull_meV_per_atom": 19, "cohesive_energy_eV_per_atom": 3.04, "band_gap_eV": 3.78, "gap_is_direct": false, "least_direct_gap_eV": 4.35, "density_g_per_cm3": 2.21, "volume_Å3_per_atom": 12.67, "magnetic_order": "none", "dimensions_of_bonding": 3, "is_polar": false, "nearest_neighbours_Å": {"Mg–H": 1.98, "Mg–F": 2.02, "K–F": 2.8}, "neighbours": {"K": "4 F at 2.80 Å and 8 H at 2.83 Å [KF₄H₈ cuboctahedron]", "Mg": "4 H at 1.98 Å and 2 F at 2.02 Å (F–Mg–F 180°) [MgH₄F₂ octahedron]", "H": "2 Mg at 1.98 Å (180° apart) and 4 K at 2.83 Å", "F": "2 Mg at 2.02 Å (180° apart) and 4 K at 2.80 Å"}, "shortest_distances_of_other_pairs_Å": {"K–Mg": 3.45, "K–K": 3.96, "Mg–Mg": 3.96}, "lowest_mixture_of_other_formulas": [{"formula": "KMgH3", "space_group": "Pm-3m", "share_of_atoms": 0.667, "formation_energy_eV_per_atom": -0.359, "structure_is_from": "the Materials Project"}, {"formula": "KMgF3", "space_group": "Pm-3m", "share_of_atoms": 0.333, "formation_energy_eV_per_atom": -3.577, "structure_is_from": "the Materials Project"}], "energy_above_that_mixture_meV_per_atom": 19}, "structure": {"cell": {"a": 3.961, "c": 4.038}, "sites": [["K", "1a", 0, 0, 0], ["Mg", "1d", 0.5, 0.5, 0.5], ["H", "2e", 0, 0.5, 0.5], ["F", "1c", 0.5, 0.5, 0]], "relaxed_in": "r²SCAN", "before_relaxation": {"source": "a calculated one, made by putting other elements into a structure from the Materials Project or the Crystallography Open Database and relaxing it with the learned potential PET-OMat", "space_group": "P4/mmm", "cell": {"a": 4.006, "c": 4.1}, "sites": [["K", "1a", 0, 0, 0], ["Mg", "1d", 0.5, 0.5, 0.5], ["H", "2e", 0, 0.5, 0.5], ["F", "1c", 0.5, 0.5, 0]]}}, "notes_on_the_results": {"notes": ["Through its 4 H and 2 F, Mg shares corners with 6 Mg (Mg–H/F–Mg 180°). That count leaves out K.", "No moments survive from a start with parallel spins.", "The band gap is indirect, from Z to M. The least direct gap lies at Z."]}, "run_times": {"relaxation_and_ground_state": ["r²SCAN single point, 2 runs (5 atoms): 5 s (128 k-points, spin-polarised) and 6 s (588 k-points) on 4 vCPUs (Intel Xeon).", "r²SCAN relaxation (5 atoms, 128 k-points, 4 steps): 6 s on 4 vCPUs (Intel Xeon).", "r²SCAN single point with band energies, 3 runs (5 atoms, 128 k-points): from 4 s (bands at 9 k-points) to 6 s (bands at 25 k-points) on 4 vCPUs (Intel Xeon), summing to 16 s.", "Together these used 2.2 vCPU-minutes."]}}